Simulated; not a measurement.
{"formula": "SrIn2Ga", "space_group": "P4/nmm", "property": "optical response and colour of a metal", "method": {"name": "r²SCAN", "program": "dft", "known_error": "In our tests on 21 metals, its reflectance near 633 nm missed the measured one by 4 percentage points in the median, but by 19 to 28 in copper, TiN and AuAl₂, and in an earlier test by 38 in VN."}, "notes": ["The spectrum is that of independent particles, without local fields or spin–orbit coupling. The free electrons' damping isn't calculated, but taken as 0.1 eV. The transitions between bands are smeared by 0.1 eV, and their lifetimes, which would smooth peaks and dips, are left out.", "A reflectance is a flat surface's at normal incidence, and the colour is that of its mirror reflection in daylight. They and ε are means over polarisations. The film is free-standing and has that mean ε, and the sunlight is AM1.5G. The sphere is far smaller than the wavelength, and a value for a range is a mean over photon energy.", "The lowest plasmon is taken as the first energy at which ε₁ rises through zero with an ε₂ under 2, or under 5 if that zero is sharp. The strongest peak of energy loss can lie far higher. Over 8 eV ε₁ often grazes zero, so the plasmon can be many eV wide, and another zero could have counted. Its energy hasn't been tested against measurement."], "values": {"unscreened_plasma_energy_of_free_electrons_eV": 4.48, "least_unscreened_plasma_energy_over_polarisations_eV": 2.66, "polarisation_of_plasmon_and_onset": "across c", "lowest_plasmon_eV": 11.35, "interband_onset_eV": null, "reflectance_percent": {"450 nm": 65, "550 nm": 61, "633 nm": 64, "650 nm": 64}, "permittivity_at_633_nm": {"ε1": -5.2, "ε2": 34}, "interband_ε2": {"0.5 eV": 32, "0.75 eV": 18, "1 eV": 18, "1.25 eV": 23, "1.5 eV": 24, "2 eV": 31, "3 eV": 15, "5 eV": 3.8}, "plasmonic_quality_−ε1/ε2_at_633_nm": 0.15, "colour_CIELAB": {"L*": 83, "a*": 2, "b*": -3, "C*": 3}, "sunlight_absorbed_by_an_opaque_piece_percent": 38, "daylight_through_a_10_nm_film_percent": 15, "width_of_hyperbolic_range_eV": 0.21, "absorption_of_a_small_sphere_in_water_um2_per_um3": {"400 to 700 nm": 11, "700 to 1350 nm": 5.3}, "mean_interband_ε2_from_800_to_2500_nm": 22}, "structure": {"origin_choice": 2, "cell": {"a": 4.609, "c": 10.405}, "sites": [["Sr", "2c", 0.25, 0.25, 0.2508], ["In", "2a", 0.75, 0.25, 0], ["In", "2c", 0.25, 0.25, 0.5609], ["Ga", "2c", 0.25, 0.25, 0.8351]], "relaxed_in": "r²SCAN", "starting_structure": "a calculated one from the Alexandria database"}, "ground_state": {"method": "r²SCAN", "program": "dft", "energy_above_hull_meV_per_atom": 113, "magnetic_order": "none"}, "notes_on_the_results": {"notes": ["The free electrons' plasma energy is 4.48 eV (5.2 across c and 2.7 along c). The plasmon is given for light polarised across c, where the crystal conducts best. That polarisation's ε₁ first rises through zero at 1.35 eV, but with an ε₂ of 16 that is too damped to count as a plasmon. The lowest zero that is sharp, or has little loss, is the plasmon at 11.35 eV.", "Up to 8 eV, the mean ε₂ of the transitions between bands has a local peak of 37 at 1.8 eV. For light polarised across c, the ε₂ of the transitions between bands is already over 1 at 0.3 eV, the lowest energy that is looked at, so no onset is given. A clear window, in which it stays under 1 just above the plasmon, is looked for only where the plasmon lies under 5 eV.", "Between 0.5 and 5 eV, a small sphere of it in water absorbs with its most prominent peak at 1.44 eV, where its cross-section for each volume is 6.6 μm² per μm³ and ε is 2.4 + 16i for the polarisation that absorbs most. By 5 eV that cross-section has risen further, to 133. The sphere's plasmon needs ε₁ near −3.5 and a small ε₂.", "From 0.75 eV to 0.96 eV the crystal is hyperbolic: ε₁ is negative for one polarisation and positive for another, and in both larger in size than ε₂. The loss matters least at 0.93 eV, where ε is −20 + 18i across c and 28 + 25i along c. Its lower end is set by the positive ε₁, and just beyond it ε is 22 + 22i along c. Its upper end is set by the negative ε₁, and just beyond it ε is −17 + 17i across c."]}, "run_times": {"this_property": ["r²SCAN single point with independent-particle optics (8 atoms, 294 k-points, 147-point k-mesh for the optics, 121 bands, k·p interpolation between the k-points): 84 s on 4 vCPUs (Intel Xeon)."]}}